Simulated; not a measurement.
{"formula": "CoAl", "space_group": "Pm-3m", "property": "relaxed structure and ground state", "method": {"name": "AM05", "program": "VASP 6.6.1", "in_general": "The crystal is relaxed with density functional theory in VASP, a plane-wave PAW code, using AM05, a GGA functional, with spin. DFT starts from a learned potential's guess (PET-MAD or PET-OMat) where that lies near the starting structure, and from the starting structure too where the guess goes far. A few collinear magnetic orders are tried wherever a moment survives, and the relaxation keeps the starting symmetry unless such an order lowers it. All this is at 0 K, for perfectly ordered crystals, without zero-point energy, spin–orbit coupling, a Hubbard U or long-range dispersion forces. VASP gives the energies, forces and stresses, and our own optimiser moves the atoms and the cell, with the stress corrected for the finite cutoff."}, "structure": {"cell": {"a": 2.823}, "sites": [["Co", "1a", 0, 0, 0], ["Al", "1b", 0.5, 0.5, 0.5]], "relaxed_in": "AM05", "starting_structure": "a calculated one from the Open Quantum Materials Database", "before_relaxation": {"space_group": "Pm-3m", "cell": {"a": 2.82}, "sites": [["Co", "1a", 0, 0, 0], ["Al", "1b", 0.5, 0.5, 0.5]]}}, "values": {"volume_Å3_per_atom": 11.24, "density_g_per_cm3": 6.34, "formation_energy_eV_per_atom": -0.618, "band_gap_eV": 0.0, "magnetic_order": "none"}, "notes_on_the_results": {"notes": ["Relaxed CoAl: space group Pm-3m, 2 atoms in the primitive cell, 11.24 Å³ per atom, 6.34 g/cm³", "Neighbours: Co has 8 Al at 2.44 Å and 6 Co at 2.82 Å. Al has 8 Co at 2.44 Å and 6 Al at 2.82 Å.", "Formation energy: −0.618 eV per atom, from ferromagnetic hcp Co (space group P6_3/mmc) and fcc Al (space group Fm-3m).", "Magnetism: no moments. No lower state came from starting with parallel or opposed spins.", "Band gap (AM05): none, so it is a metal. The density of states at the Fermi level, averaged over about 0.1 eV, is 0.36 per eV per atom."]}, "run_times": {"this_calculation": ["VASP, AM05 single point, 6 runs (light settings): from 6 s (2 atoms, 2,048 k-points) to 23 s (4 atoms, 1,024 k-points, spin-polarised) on 16 vCPUs, summing to 1.7 min.", "The learned potential PET-OMat, finite-difference Hessian to precondition DFT's relaxation, 2 runs (2 atoms): 8 to 10 s each on 4 vCPUs (AMD EPYC).", "VASP, AM05 relaxation, 2 runs (2 atoms, 3 steps): 21 s (2,048 k-points) and 25 s (4,394 k-points) on 16 vCPUs (AMD EPYC).", "VASP, AM05 single point with band energies (2 atoms, 2,048 k-points, bands at 176 k-points): 13 s on 16 vCPUs (Intel Xeon).", "Together these used 44 vCPU-minutes."]}}